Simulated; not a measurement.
{"formula": "Mg30NiVO32", "space_group": "P4/mmm", "property": "band gap", "method": {"name": "HSE06, without phonons or spin–orbit coupling", "program": "dft", "known_error": "In our tests on 44 magnetic insulators of 3d metals, HSE06 missed the measured gap, mostly an edge of absorption, by 0.7 eV on average, and was usually too wide."}, "notes": ["Whether the gap is direct is left open, since the calculated cell is nearly 32 copies of a smaller one, whose bands it folds together.", "Excitations within a partly filled d shell can absorb light far below this gap.", "The remaining notes are on the crystal's structure and ground state.", "r²SCAN+U can choose the wrong magnetic order, or give one to a crystal that really has none."], "caution": "The crystal's structure or ground state is in some doubt; see the notes after the results.", "structure": {"cell": {"a": 8.417, "c": 8.418}, "sites": [["Mg", "1a", 0, 0, 0], ["Mg", "1b", 0, 0, 0.5], ["Mg", "2e", 0, 0.5, 0.5], ["Mg", "2f", 0, 0.5, 0], ["Mg", "4j", 0.2506, 0.2506, 0], ["Mg", "4k", 0.2497, 0.2497, 0.5], ["Mg", "8s", 0.2501, 0, 0.2499], ["Mg", "8t", 0.2501, 0.5, 0.2491], ["Ni", "1c", 0.5, 0.5, 0], ["V", "1d", 0.5, 0.5, 0.5], ["O", "2g", 0, 0, 0.2498], ["O", "2h", 0.5, 0.5, 0.2465], ["O", "4i", 0, 0.5, 0.2493], ["O", "4l", 0.25, 0, 0], ["O", "4m", 0.2496, 0, 0.5], ["O", "4n", 0.2485, 0.5, 0], ["O", "4o", 0.2455, 0.5, 0.5], ["O", "8r", 0.2504, 0.2504, 0.25]], "relaxed_in": "r²SCAN+U (U = 2.4 eV on Ni and 1 eV on V)", "starting_structure": "a calculated one from the Materials Project"}, "values": {"band_gap_eV": 2.9, "gap_type": null, "least_direct_gap_eV": null, "sizes_of_the_largest_moments_within_atomic_spheres_μB": {"V": 2.23, "Ni": 1.7}}, "ground_state": {"method": "r²SCAN+U", "program": "dft", "energy_above_hull_meV_per_atom": 16, "band_gap_eV": 1.74, "magnetic_order": "ferromagnetic", "kind_of_order_is_decided_in_this_method": false}, "notes_on_the_results": {"notes": ["The remaining notes are on the crystal's structure and ground state.", "The lowest calculated mixture of competing phases rests on the fitted energy of Ni, with which that metal's compounds are usually off by 0.1 eV for each of its atoms, and seldom by over 0.3. Alloys and other metal-rich compounds of Ni are left out in r²SCAN+U, and one of them might lower the mixture.", "The magnetic order is undecided, since the lowest states are too close to rank with confidence."]}, "run_times": {"this_property": ["HSE06 single point with band energies (64 atoms, 8 k-points, bands at 3 k-points, spin-polarised): 73 s on 32 vCPUs (Intel Xeon)."]}}